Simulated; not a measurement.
{"film": "amorphous Ga–Zn oxide (Ga:Zn = 2:1)", "defect": "one Cl in place of an O", "series": "Cl atoms in place of O in amorphous Ga–Zn oxide (Ga:Zn = 2:1), from site to site", "method": "Plane-wave PAW DFT in our DFT code, at the one k-point (¼, ¼, ¼) and at the film's own fixed lattice. r²SCAN found the structures, with the middle of a smooth cutoff at 330 eV in the searches and then at 540 eV. HSE06, DD-PBE0 and HISS are single points at those structures, at 510 eV. DD-PBE0 has 1/ε∞ = 0.313 of exact exchange, by the film's calculated ε∞, and HISS is a double range-separated hybrid. An even number of electrons was relaxed without spin, and then tested for a lower magnetic state in r²SCAN, but not in the hybrids. \"HSE06, relaxed\" is no single point, but has each structure converged again in HSE06. At each charge DFT relaxed starting structures about the site. Where a first round of those gave a form of the wanted sort, with an even number of electrons, a learned potential proposed more. The lowest form of that sort was taken, which needn't be the lowest in the cell. Where hops were searched, it then settled, step by step, into any lower minimum that it reaches with its charge kept, either over less than 0.2 eV or, if that minimum is no hop away, by a way no higher than its lowest hop. The film wasn't annealed about it. At +1 it's the ion Cl⁻ at the chosen O's site, or within 2.5 Å of it. At −1, r²SCAN searched for a form that traps two further electrons on metals, of which one lies within 4.2 Å of that site or of the ion. Where there is none, or the level (+1/−1) lies over the conduction edge, it's a shallow donor as far as this search shows, and any such trap is at most metastable. Its starts had the ion at or beside its site, so that form and level are for an ion that has had no time to diffuse away. Parting into a neutral vacancy and a distant ion is often lower, and is estimated apart, where both were calculated. That adds the vacancy's formation energy to that of the added ion that is its cell's lowest in r²SCAN, with no interaction or barrier. Charge 0 wasn't searched, since all three traps of one electron that we tested gave it to the band in a larger cell. A formation energy has the Fermi level at the same method's conduction edge, counts Cl from ½Cl₂ and O from ½O₂ at rest, and has Kumagai and Oba's correction for a charge's images. A level (q/q′) is the Fermi level at which those charges' lowest forms tie. Unless they say otherwise, levels are counted from the same method's conduction edge in the perfect cell, with its atoms at rest, so a positive one is in the band. The valence edge is that cell's highest filled level, and a level under it means that the holes would rather be in the band. Two charges' forms may lie at different places, and what is calculated from both then includes the energy of that move. The edges are from a 2×2×2 mesh through Γ. Electrons that spread over more than a quarter of the atoms are the band's, and give no value. Atoms' charges and spins, lengths and harmonic wavenumbers are r²SCAN's, the last with all but the defect's own atoms held. A free energy adds the ideal gases, those atoms' modes and an O₂'s spin states, less the chosen O's three modes for each O of the film that those atoms include or replace, and no other change in the film's vibrations or edges. To see whether the glass itself had relaxed, each of r²SCAN's forms was undone and relaxed, which can miss a gain. A form one hop away wasn't, and may include one. It's the end of a hop that was recorded, and others may end lower. In, Ga and Zn count as bonded to O, F or N within 2.65, 2.35 and 2.5 Å, and to Cl within 0.35 more. Two anions are bonded within 2.1 Å, or 2.3 with Cl. A metal's count of O leaves out an added O₂. Its bond to O is broken or made if it passes that length by 0.15 Å on both sides. Coordinates are in Å from the middle of the defect's anions, or from the O that has most of a lone hole, as are a form's distances to the chosen site and to other forms. The film's change leaves out any atom that is added or taken out, with its bonds.", "film's_making": "The film is modelled by 8 cubic, periodic and stoichiometric cells of 168 atoms, with no surface and no hydrogen of their own. A learned potential cooled each from a melt, at 10 K/ps from 1,900 to 700 K, at no pressure. r²SCAN relaxed the cells to zero pressure, though a cube keeps a shear stress of about 1 GPa, and aged them: it put a vacancy (neutral, and +2) or a proton at each O, or a hydride beside each metal atom, relaxed, undid that and relaxed again, and kept any form that was over 0.04 eV lower with no O–O or metal–metal bond. A wider search can still find lower ones. A sputtered or ALD film isn't made so, and its structure may differ.", "known_errors": "At 30 sites of ten such defects in three compositions, r²SCAN's search was repeated with up to twice the starts and other random shakes. Of their 55 forms, 51 kept their energy within 0.05 eV. The other four differed by 0.3 to 0.5 eV (20 to 35% of r²SCAN's mean gap), two each way, so a search can miss a lower form. The two that fell were among the five traps beside F or Cl, so the level (+1/−1) may well be too high, there by 0.15 eV. In cells four times as large, relaxed again in r²SCAN at the lower cutoff and with no new search, 55 formation energies moved by 0.13 eV, and 39 levels by 0.12 (root mean squares; both about 9% of that gap). Those of charged added O, of two holes and of two trapped electrons moved by up to 0.5. At the same structures, 16 r²SCAN levels differed in VASP by 0.04 eV, and 47 formation energies by 0.08 (root mean squares; 3 and 6% of that gap). At 15 sites this defect's formation energy at +1 was higher there, by 0.13 eV (9%) on average, for a reason that we haven't traced. From each method's conduction edge, 27 two-electron levels of added O, and of N, F or Cl in an O's place, lay on average 0.60 eV higher in r²SCAN than in the RPA with G₀W₀'s edge, and 0.42 higher in HSE06 (20 and 14% of G₀W₀'s gap). DD-PBE0's and HISS's differed from the RPA's by 2 and 4% of it (root mean squares).", "lab_check": "No energy or level of this defect in an amorphous film was compared with a measurement, so those and their trends with composition are unchecked. In crystals, the enthalpies of making ZnCl₂, GaCl₃ and InCl₃ from their metals' oxides and Cl₂, with O₂ given off, were compared with measured ones, at 298 K and with r²SCAN's harmonic modes. HSE06's were 0.06 eV off for each Cl (a root mean square; 25% of these small enthalpies), within our bar of 0.2 eV, r²SCAN's 28%, DD-PBE0's 24% and HISS's 9%. HSE06's changes between metals were off by 12% of the measured changes, within our bar of 50%. None has dispersion, which would lower these open crystals, so errors may cancel there. HSE06's gap of amorphous InGaZnO₄ is 21% under measured ones, and DD-PBE0's and HISS's are 8 to 9% over.", "cell": {"atoms": "Ga48 Zn24 O96", "side_Å": 12.9, "film's_density_g/cm³": 5.08}, "site": "cell 7, site 112 (Ga2Zn), an O that was chosen at random, apart from its cell's others", "that_O_in_the_perfect_film": {"its_metals_(and_how_many_O_each_has)": "Ga at 1.84 Å (5 O), Ga at 1.88 Å (4 O), Zn at 1.96 Å (4 O)", "Bader_charge_e": -1.32, "electron's_potential_energy_over_the_mean_at_O_eV": 0.31, "atoms_within_3.5_Å_of_it_xyz": "O 0.00 0.00 0.00; Ga 1.28 -1.32 -0.12; Ga -1.77 -0.62 0.10; Zn -0.47 1.13 -1.53; O -2.34 0.66 -1.13; O 0.48 -1.98 -1.85; O 0.39 -2.54 1.06; O 2.36 -0.65 1.38; Ga 1.62 0.75 2.27; O -2.26 -0.61 1.82; O -0.45 2.93 -0.93; O 1.12 2.40 1.69; O 0.47 0.71 -3.14; O -2.31 -2.21 -0.70; O 2.93 -1.25 -1.02; Ga 1.04 3.20 0.06"}, "cell's_gap_eV": {"r²SCAN": 1.65, "HSE06": 2.89, "DD-PBE0": 4.23, "HISS": 3.79, "HSE06, relaxed": 2.83}, "calculated_static_permittivity_in_the_correction": 10.4, "charges": [{"charge": "+1", "starting_structures": "26", "it_is": "a chloride ion", "its_anions": [{"atom": "Cl", "its_metals_(and_how_many_O_each_has)": "Ga at 2.27 Å (4 O), Zn at 2.30 Å (3 O)", "Bader_charge_e": -0.63}], "from_the_chosen_site_Å": 0.44, "film's_change": {"furthest_move": "Ga by 1.52 Å", "move_over_0.5_Å": "1 Ga, 3 Zn and 3 O", "bonds_broken": "3 Zn–O", "bonds_made": "1 Ga–O and 2 Zn–O"}, "atoms_within_3.5_Å_xyz": "Cl 0.00 0.00 0.00; Ga 1.55 -1.59 -0.46; Zn -0.68 0.94 -1.99; Ga 1.90 0.60 1.92; O 0.68 -2.76 0.72; O 2.66 -0.77 0.97; O -2.48 0.76 -1.40; O 1.41 2.26 1.28; O -2.45 -0.64 1.58; O 0.63 -2.08 -2.16; O -0.34 2.74 -1.38; Ga -3.14 -0.39 -0.08; Ga 1.14 2.99 -0.36; O 0.85 -0.45 3.09; Ga 0.70 -2.22 2.55", "its_own_atoms'_wavenumbers_cm⁻¹": [318, 220, 170], "formation_energy_eV": {"r²SCAN": 1.95, "HSE06": 2.35, "DD-PBE0": 2.9, "HISS": 2.85, "HSE06, relaxed": 2.43}, "of_which_the_images'_correction_in_r²SCAN_eV": 0.08, "to_add_for_a_free_energy_eV": {"against": "1 bar of Cl₂ and 0.2 bar of O₂"}}, {"charge": "−1", "starting_structures": "45, of which 22 shared their charge with a band, or had no bond to hold it", "it_is": "a chloride ion, with two electrons trapped near it", "its_anions": [{"atom": "Cl", "its_metals_(and_how_many_O_each_has)": "Ga at 2.23 Å (4 O), Zn at 2.44 Å (3 O)", "Bader_charge_e": -0.64}], "trapped_electrons": {"of_the_highest_filled_level": "Ga with 3 O has 18% (and gains 0.69 e), Zn with 2 O has 13% (and gains 0.35 e), Zn with 3 O has 10% (and gains 0.19 e)", "closest_of_those_metals": "Ga–Zn at 2.44 Å, against 2.95 in the perfect film"}, "from_the_chosen_site_Å": 0.35, "film's_change": {"furthest_move": "O by 2.24 Å", "move_over_0.5_Å": "6 O, 1 Ga and 5 Zn", "bonds_broken": "1 Ga–O and 5 Zn–O", "bonds_made": "4 Ga–O and 3 Zn–O"}, "atoms_within_3.5_Å_xyz": "Cl 0.00 0.00 0.00; Ga 1.52 -1.59 -0.37; Zn -0.63 1.49 -1.83; Ga 1.87 0.60 2.02; O -2.43 0.92 -1.19; O 2.63 -0.78 1.07; O 0.66 -2.77 0.80; O -2.42 -0.61 1.66; O 1.40 2.25 1.40; O 0.60 -2.13 -2.06; Ga 0.96 2.92 -0.25; Ga -3.10 -0.33 -0.01; O 0.82 -0.46 3.18; O 0.45 0.64 -3.33; O -2.74 -1.93 -0.98", "its_own_atoms'_wavenumbers_cm⁻¹": [326, 182, 167], "trapped_electrons'_Kohn–Sham_level_from_the_conduction_edge_eV": {"r²SCAN": -1.13, "HSE06": -1.94, "DD-PBE0": -3.14, "HISS": -2.59, "HSE06, relaxed": -1.92}, "formation_energy_eV": {"r²SCAN": 2.99, "HSE06": 2.91, "DD-PBE0": 2.42, "HISS": 2.92, "HSE06, relaxed": 2.91}, "of_which_the_images'_correction_in_r²SCAN_eV": 0.12, "to_add_for_a_free_energy_eV": {"against": "1 bar of Cl₂ and 0.2 bar of O₂"}}], "between_the_charges'_forms_in_r²SCAN_Å": {"+1 and −1": 0.1}, "levels_from_the_conduction_edge_eV": {"(+1/−1)": {"r²SCAN": 0.52, "HSE06": 0.28, "DD-PBE0": -0.24, "HISS": 0.03, "HSE06, relaxed": 0.24}}, "stablest_of_these_charges_at_the_conduction_edge,_before_any_hop": {"r²SCAN": "+1", "HSE06": "+1", "DD-PBE0": "−1", "HISS": "+1", "HSE06, relaxed": "+1"}, "those_methods_agree_on_it": false, "formation_energy_of_this_site's_bare_vacancy,_before_any_settling_elsewhere,_by_charge_eV": {"+2": {"r²SCAN": 4.59, "HSE06": 4.98, "DD-PBE0": 6.18, "HISS": 6.05, "HSE06, relaxed": 5.09}, "0": {"r²SCAN": 4.0, "HSE06": 3.81, "DD-PBE0": 3.89, "HISS": 4.11, "HSE06, relaxed": 3.83}}, "energy_of_filling_it_from_½Cl₂,_with_electrons_at_the_conduction_edge_eV": {"from charge 0 to +1": {"r²SCAN": -2.05, "HSE06": -1.46, "DD-PBE0": -1.0, "HISS": -1.26, "HSE06, relaxed": -1.41}, "from charge +2 to +1": {"r²SCAN": -2.65, "HSE06": -2.63, "DD-PBE0": -3.28, "HISS": -3.2, "HSE06, relaxed": -2.66}}, "if_it_parts_into_that_vacancy_and_a_distant_ion": {"added_ions_compared_in_this_cell": 1, "formation_energy_of_the_lowest_at_−1_eV": {"r²SCAN": -1.39, "HSE06": -1.35, "DD-PBE0": -2.03, "HISS": -1.99, "HSE06, relaxed": -1.33}, "its_sum_with_the_neutral_vacancy's_eV": {"r²SCAN": 2.61, "HSE06": 2.46, "DD-PBE0": 1.87, "HISS": 2.12, "HSE06, relaxed": 2.5}, "that_sum_over_the_searched_form_at_−1_eV": {"r²SCAN": -0.38, "HSE06": -0.45, "DD-PBE0": -0.55, "HISS": -0.8, "HSE06, relaxed": -0.41}, "level_(+1/−1)_with_that_sum,_from_the_conduction_edge_eV": {"r²SCAN": 0.33, "HSE06": 0.06, "DD-PBE0": -0.52, "HISS": -0.37, "HSE06, relaxed": 0.04}}, "notes": ["At charge −1, the film doesn't go back once the defect is undone, but in r²SCAN stays 1.47 eV over where it began.", "In r²SCAN, HSE06, HISS and relaxed HSE06 it's a shallow donor here, unless the ion can leave its site behind, and this form at −1 is at most metastable."], "note_on_the_runs": "A run of rough relaxations has up to four, with the time of all and the steps of the longest.", "run_times": ["rough r²SCAN relaxations of a search, in our DFT code, 35 runs (168 atoms): 145 to 1,890 s each on 4 vCPUs (AMD EPYC, Intel Xeon).", "relaxations with a learned potential, and not DFT (168 atoms): 6 s on one shared H100.", "r²SCAN relaxation and single point, in our DFT code, 4 runs (168 atoms): 141 to 584 s each on 8 vCPUs (AMD EPYC, AMD EPYC 9755, Intel Xeon).", "single points in HSE06, DD-PBE0, HISS, with the search for lower states, in our DFT code, 2 runs (168 atoms): 38 to 41 s each on one H100.", "HSE06 relaxation and single point, in our DFT code, 2 runs (168 atoms): 21 to 39 s each on one H100.", "r²SCAN force constants by finite differences, in our DFT code, 3 runs (168 atoms): 327 to 420 s each on 8 vCPUs (Intel Xeon).", "the molecule Cl₂ in each method, with its modes, in our DFT code (2 atoms): 270 s on 8 vCPUs (Intel Xeon).", "the molecule O₂ in each method, in our DFT code (2 atoms): 43 s on one H200.", "rough r²SCAN relaxations of a search, in our DFT code (168 atoms): 8 s on one H200.", "r²SCAN relaxation and single point, in our DFT code (168 atoms): 11 s on one H200.", "single points in HSE06, DD-PBE0, HISS, with the search for lower states, in our DFT code (168 atoms): 35 s on one H200.", "HSE06 relaxation and single point, in our DFT code (168 atoms): 19 s on one H200.", "single points in r²SCAN, HSE06, DD-PBE0, HISS, with the search for lower states, in our DFT code (168 atoms): 110 s on one H200.", "single points in HSE06, with the search for lower states, in our DFT code (168 atoms): 32 s on one H200."]}